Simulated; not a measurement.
{"formula": "Y2MoO5", "space_group": "Pnma", "property": "electronic permittivity and Born charges", "method": {"name": "HSE06 perturbation theory, with the ions held, on the structure from r²SCAN+U (U = 2.7 eV on Mo), in its magnetic order", "program": "dft", "known_error": "In our tests of HSE06 on 15 magnetic insulators, beside four in which it gave no value or didn't finish, the electronic permittivity was typically 6% from the measured one, and no crystal's mean error was much over 10%, except in two compounds of Eu, whose values were 20 and 51% too high, but no tested crystal had a moment on a 4d or 5d metal."}, "notes": ["The indices and the reflectance, at normal incidence, hold well below the gap and above the vibrations, and the polarisability is by Clausius and Mossotti's relation. A single permittivity is a mean over directions, and the single index and the reflectance follow from the mean electronic permittivity. The principal indices are listed lowest first, and the birefringence is their spread.", "Tensors have x along a and y in the plane of a and b, and a Born tensor is that of the atom at its site's listed position, with a row for each direction of the field. An element's sites are numbered in the structure's order.", "The structure's stability wasn't tested in HSE06.", "The remaining notes are on the crystal's structure and ground state.", "The gap in r²SCAN+U may be too narrow, but a U on Mo or W can also open a gap in a crystal that is really a metal.", "r²SCAN+U can choose the wrong magnetic order, or give one to a crystal that really has none."], "caution": "The crystal's structure or ground state is in some doubt; see the notes after the results.", "values": {"electronic_permittivity": 4.94, "refractive_index": 2.22, "principal_refractive_indices": [2.199, 2.203, 2.267], "birefringence": 0.069, "reflectance_below_the_gap": 0.144, "electronic_polarisability_Å3_per_formula_unit": 12.3, "electronic_permittivity_tensor": [[4.83, 0, 0], [0, 5.14, 0], [0, 0, 4.85]], "born_charges_e": [{"site": "Y", "mean": 3.92, "tensor": [[4.0, 0.08, -0.03], [0.05, 3.81, -0.21], [0.02, -0.39, 3.97]]}, {"site": "Mo", "mean": 4.23, "tensor": [[3.83, 0, 0.04], [0, 5.19, 0], [0.18, 0, 3.69]]}, {"site": "O1", "mean": -2.34, "tensor": [[-2.32, 0, -0.15], [0, -2.29, 0], [-0.11, 0, -2.4]]}, {"site": "O2", "mean": -2.48, "tensor": [[-2.55, 0, 0.41], [0, -2.34, 0], [0.34, 0, -2.56]]}, {"site": "O3", "mean": -2.44, "tensor": [[-2.75, 0, 0.05], [0, -2.35, 0], [-0.25, 0, -2.23]]}, {"site": "O4", "mean": -2.41, "tensor": [[-2.1, 0.02, -0.53], [0.07, -2.91, 0.58], [-0.5, 0.32, -2.22]]}]}, "structure": {"cell": {"a": 9.566, "b": 6.512, "c": 5.84}, "sites": [["Y", "8d", 0.1735, 0.001, 0.0286], ["Mo", "4c", 0.4994, 0.25, 0.9444], ["O", "4c", 0.0037, 0.25, 0.9309], ["O", "4c", 0.1832, 0.25, 0.3392], ["O", "4c", 0.2918, 0.25, 0.8188], ["O", "8d", 0.0901, 0.5306, 0.6562]], "relaxed_in": "r²SCAN+U (U = 2.7 eV on Mo)", "starting_structure": "a calculated one from the Alexandria database"}, "ground_state": {"method": "r²SCAN+U", "program": "dft", "energy_above_hull_meV_per_atom": 33, "magnetic_order": "ferromagnetic", "kind_of_order_is_decided_in_this_method": false}, "notes_on_the_results": {"notes": ["The remaining notes are on the crystal's structure and ground state.", "The magnetic order is undecided, since the lowest states are too close to rank with confidence.", "The gap depends on the order: in r²SCAN+U and on the same k-points, another state, with opposed spins and no net moment, has a gap that is 0.46 eV wider.", "A U works against bonds between atoms of Mo or W, and favours moments in their place. In this crystal, atoms of Mo or W have moments, and their polyhedra share edges or faces. Not all such neighbours really bond. But if these do, their moments, their couplings and the gap may be false, and a form with shorter bonds may be more stable. An oxide may also seem much more stable than it is: of 36 with such moments, the U lowered the energy above the hull in 28, and by over 100 meV per atom in 11."]}, "run_times": {"this_property": ["HSE06 single point (32 atoms, 18 k-points, spin-polarised): 3.5 min on 16 vCPUs (AMD EPYC).", "HSE06 DFPT permittivity and Born charges with their ground state (32 atoms, 18 k-points, further k-points of its own for the field's response, spin-polarised): 6.7 min on 32 vCPUs (AMD EPYC).", "Together these used 4.5 vCPU-hours."]}}